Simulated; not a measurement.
{"formula": "MoSi2", "space_group": "I4/mmm", "property": "the formation energy and the cohesive energy", "method": {"name": "the RPA on formation and cohesion, starting from the crystal as relaxed in r²SCAN", "program": "VASP 6.6.1", "as_run": ["VASP calculated the energy by the RPA, with exact exchange, on r²SCAN's orbitals, for the structure that r²SCAN relaxed, and moved no atom."], "by_quantity": ["formation energy, cohesive energy: RPA"], "in_general": "Exact exchange plus correlation in the random-phase approximation (RPA), on r²SCAN's orbitals, for the relaxed crystal, its elements and most free atoms, without vibrations. It takes metals and magnets. In our tests it missed 41 measured formation enthalpies by 0.05 eV per atom on average, and r²SCAN by 0.07. Twelve light insulators' cohesive energies were 0.1 to 0.4 eV per atom below the measurements in Goldzak et al. (2022). VASP gives the exchange and correlation energies. In a second check, our DFT code repeats them for the crystal and most elements, but no free atom. Our own scripts combine and extrapolate runs with several cutoffs, k-meshes, boxes and frozen cores.", "caveats": ["The error is judged from the changes with the k-mesh and from tests against a second program. The cohesive energy's error also has an allowance for the free atoms, which is largest, and partly a guess, for an open d shell. Both errors leave out the RPA's own error.", "The RPA's orbitals, r²SCAN's and not PBEsol's, were chosen here partly because they matched measured energies and volumes slightly better, in tests that may have included this crystal."]}, "notes": ["VASP calculated the energy by the RPA, with exact exchange, on r²SCAN's orbitals, for the structure that r²SCAN relaxed, and moved no atom.", "The error is judged from the changes with the k-mesh and from tests against a second program. The cohesive energy's error also has an allowance for the free atoms, which is largest, and partly a guess, for an open d shell. Both errors leave out the RPA's own error. Between two forms of one formula the elements cancel, which usually leaves an error of 0.01 to 0.025 eV per atom. The calculations went as far as 216 k-points for MoSi₂."], "values": {"formation_energy_by_the_RPA_in_eV_per_atom": -0.44, "cohesive_energy_by_the_RPA_in_eV_per_atom": 5.53}, "structure": {"cell": {"a": 3.202, "c": 7.819}, "sites": [["Mo", "2a", 0, 0, 0], ["Si", "4e", 0, 0, 0.3353]], "relaxed_in": "r²SCAN", "starting_structure": "a measured one from the Crystallography Open Database"}, "notes_on_the_results": {"notes": ["Formation energy by the RPA: −0.44 ± 0.03 eV per atom, from bcc Mo (space group Im-3m) and Si (space group Fd-3m), whose energies were found beforehand. Solid Mo and Si are as r²SCAN+rVV10 relaxed them.", "r²SCAN itself gives a formation energy of −0.471 eV per atom.", "Cohesive energy by the RPA: 5.53 ± 0.06 eV per atom, from free atoms, without zero-point motion. For comparison, it gives 6.34 for bcc Mo and 4.46 for Si, in eV per atom.", "r²SCAN itself gives a cohesive energy of 5.46 eV per atom. On the same structure as the RPA, exact exchange alone gives 1.6 eV per atom."], "on_the_method": {"uncertainty_of_the_calculation": {"formation energy": "0.03 eV per atom", "cohesive energy": "0.06 eV per atom"}}}, "run_times": {"this_calculation": ["Choice of k-meshes: 1 s on 4 vCPUs (Intel Xeon).", "VASP, r²SCAN ground state (3 atoms, 18×18×18 k-mesh): 75 s on 16 vCPUs (Intel Xeon).", "VASP, RPA@r²SCAN total energy with its ground state (3 atoms, 3×3×3 k-mesh, 460 eV cutoff, all bands, 307 eV response cutoff): 3.1 min on 16 vCPUs (AMD EPYC).", "VASP, EXX@r²SCAN energy with its ground state, 2 runs (3 atoms, 4×4×4 k-mesh): 26 to 37 s each on 16 vCPUs.", "VASP, RPA@r²SCAN total energy at reduced cutoffs with its ground state, 3 runs (3 atoms, 380 eV cutoff, bands to 220 eV, 150 eV response cutoff): from 40 s (3×3×3 k-mesh) to 8.0 min (6×6×6 k-mesh) on 16 vCPUs (AMD EPYC), summing to 10 min.", "Together these used 4.2 vCPU-hours."]}}